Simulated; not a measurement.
{"formula": "YPtGa4", "space_group": "Cmcm", "property": "electric field gradients and quadrupole couplings", "method": {"name": "r²SCAN", "program": "dft", "known_error": "These runs use's own PAW data, which differ from the ground state's."}, "notes": ["The gradients are for atoms at rest. Vzz is the tensor's principal value of largest size. A coupling is the size of eQVzz/h, for the isotope's tabulated quadrupole moment Q (Stone, IAEA, INDC(NDS)-0833, 2021). A site's number counts its element's sites in the structure's order.", "Spin–orbit coupling is left out, which can move the gradients at and beside Pt. In our tests it moved some heavy elements' by next to nothing, and Bi's in Bi₂Se₃ by over half.", "We haven't compared a gradient at Pt with measurement, so the known error doesn't cover it."], "caution": "Some of these results are doubtful; see the notes after them.", "values": {"sites": {"Y": {"Vzz_1e21_V_per_m2": 5.58, "asymmetry": 0.51}, "Pt": {"Vzz_1e21_V_per_m2": 8.33, "asymmetry": 0.39, "Vzz_axis": "along c"}, "Ga1": {"Vzz_1e21_V_per_m2": -6.0, "asymmetry": 0.8, "isotope": "69Ga", "quadrupole_coupling_size_MHz": 24.8, "highest_NQR_line_MHz": 13.6}, "Ga2": {"Vzz_1e21_V_per_m2": -12.3, "asymmetry": 0.05, "isotope": "69Ga", "quadrupole_coupling_size_MHz": 50.8, "highest_NQR_line_MHz": 25.4}, "Ga3": {"Vzz_1e21_V_per_m2": 4.95, "asymmetry": 0.54, "isotope": "69Ga", "quadrupole_coupling_size_MHz": 20.5, "highest_NQR_line_MHz": 10.7}}}, "structure": {"cell": {"a": 4.236, "b": 15.338, "c": 6.695}, "sites": [["Y", "4c", 0, 0.3759, 0.25], ["Pt", "4c", 0, 0.7205, 0.25], ["Ga", "4a", 0, 0, 0], ["Ga", "4c", 0, 0.5602, 0.25], ["Ga", "8f", 0, 0.1775, 0.0495]], "relaxed_in": "r²SCAN", "starting_structure": "a calculated one from the Alexandria database"}, "ground_state": {"method": "r²SCAN", "program": "dft", "energy_above_hull_meV_per_atom": 17, "magnetic_order": "none"}, "notes_on_the_results": {"notes": ["By Löwdin's projections in the DFT code, Pt's d orbitals hold 8.95 electrons, and dxy + dx²−y² − (dxz + dyz)/2 − dz² is −0.03, with z along the axis of Vzz. These counts move charge from anions to cations, so they compare only between sites with like neighbours, and to about 0.03 electron. A positive imbalance makes Vzz more positive, but uneven p orbitals, which aren't counted, often outweigh it.", "The gradient at Pt is what is left of large parts that cancel.", "At Y, Ga1, Ga2 and Ga3, a coarser mesh of k-points may change the gradient by up to a quarter, or by 0.04 × 10²¹ V/m² where it is small."]}, "run_times": {"this_property": ["r²SCAN single point with electric field gradients (12 atoms, 900 k-points): 98 s on 4 vCPUs (Intel Xeon).", "r²SCAN single point with electric field gradients on a coarser k-mesh as a check (12 atoms, 480 k-points): 39 s on 4 vCPUs (Intel Xeon).", "r²SCAN single point (12 atoms, 384 k-points): 45 s on 4 vCPUs (AMD EPYC).", "Together these used 12 vCPU-minutes."]}}